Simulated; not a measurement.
{"formula": "RbYS2", "space_group": "R-3m", "property": "point defect", "of": {"defect": "Y vacancy"}, "method": {"name": "HSE06 supercell at one k-point, with the atoms held where r²SCAN+rVV10 left them after a search in PBEsol, and corrected for its size", "program": "VASP 6.6.1, with our DFT code for the band gap and the permittivities, and pydefect 0.10.1 for the correction", "known_error": "This sort of defect wasn't checked systematically, but donors' levels deeper than 0.1 eV were 0.3 eV from measured ones on average, and anion vacancies' 0.5 eV; it binds localised holes less deeply than our study in r²SCAN, by up to 2 eV in the widest gaps."}, "notes": ["Charges from +3 to −3 were calculated, in a supercell of 48 atoms whose images lie 11.4 Å apart. There, at one mean-value k-point, away from Γ, VASP relaxed 42 defect structures with PBEsol, and then, with r²SCAN+rVV10, the best at each charge that the defect held. A relaxation stops, often at its first step in the second functional, once it is predicted to gain under 4 meV more in the first or 8 meV in the second, and that gain is counted. One that runs out of steps may have up to 50 meV left. The size correction (after Kumagai and Oba) uses a static permittivity of 7.2 to 12.4 by axis.", "The remaining notes are on the crystal's structure and ground state.", "The gap in r²SCAN+rVV10 is typically 20 to 30% too narrow, by our tests."], "caution": "Some of these results are doubtful; see the notes after them.", "structure": {"cell": {"a": 4.046, "c": 22.828}, "sites": [["Rb", "3a", 0, 0, 0], ["Y", "3b", 0, 0, 0.5], ["S", "6c", 0, 0, 0.2313]], "relaxed_in": "r²SCAN+rVV10", "starting_structure": "a measured one from the Crystallography Open Database"}, "values": {"stable_charges": null, "transition_levels": null}, "ground_state": {"method": "r²SCAN+rVV10", "program": "our DFT code", "energy_above_hull_meV_per_atom": 0, "magnetic_order": "none"}, "notes_on_the_results": {"notes": ["VASP then ran HSE06 on eight of the defect's structures and on the perfect cell, with the atoms held. Those are the states that were stable in r²SCAN or might become so, and the hybrid hasn't tested any other charge. The valence-band top is the perfect cell's highest level, moved by r²SCAN's step from its k-point to the true top, and the gap of 3.3 eV is HSE06's by our DFT code.", "Its levels in HSE06 aren't settled, since not every run finished soundly.", "Counting from the valence-band top, the study from r²SCAN+rVV10's energies, in the same gap, has (+3/+1) at 0.43 eV; (+1/−2) unsettled at 1.20 eV; (−2/−3) at 1.69 eV. That study's energy at a charge of −2 isn't plain r²SCAN's, whose self-interaction tends to spread a carrier. The trapped hole's energy is taken from its orbital, as calculated in the same structure without that carrier.", "These further numbers aren't settled. By HSE06's own states, at +3, +2, +1, 0, −1, −2 and −3, (+3/+1) lies 0.47 eV above the valence-band top, the metastable (−2/−3) lies 1.24 eV above the valence-band top, (+1/−1) lies 1.31 eV above the valence-band top and (−1/−3) lies 1.55 eV above the valence-band top."]}, "run_times": {"this_property": ["Our DFT code, r²SCAN single point, 2 runs (4 atoms): 4 s (100 k-points) and 6 s (392 k-points) on 4 vCPUs (AMD EPYC).", "Our DFT code, r²SCAN single point with band energies, 2 runs (4 atoms, 100 k-points): 4 s (bands at 8 k-points) and 6 s (bands at 68 k-points) on 4 vCPUs (AMD EPYC).", "Our DFT code, HSE06 single point (4 atoms, 100 k-points): 10 s on 16 vCPUs (AMD EPYC).", "Our DFT code, r²SCAN single point with band energies (4 atoms, 196 k-points, bands at 4 k-points): 5 s on 4 vCPUs (AMD EPYC).", "Our DFT code, r²SCAN DFPT Γ-point phonons, permittivity and Born charges with their ground state (4 atoms, 100 k-points, further k-points of its own for the field's response): 23 s on 4 vCPUs (AMD EPYC).", "pydefect, finite-size charge corrections, 60 runs: 1 to 4 s each on 4 vCPUs, summing to 2.3 min.", "Its runs, timed or not, include those on the perfect crystal, and the semilocal search for the defect's structures."]}}